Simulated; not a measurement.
{"formula": "BaPrMn2O6", "space_group": "P4/mmm", "property": "Bader charges", "method": {"name": "r²SCAN+U (U = 1.7 eV on Mn), with Bader's analysis of the density", "program": "our DFT code", "known_error": "In our tests on ten compounds of lanthanides with 4f in the core, our DFT code's charge on the lanthanide was 0.03 to 0.08 e higher than VASP's, and no other element's differed by more."}, "notes": ["A Bader charge is not an oxidation state: in a salt it's usually smaller, and in an alloy it also counts how the atoms share the space.", "Our own script averages the atoms' charges, and gives any maximum of the density on a bond between two like atoms of a non-metal or metalloid to those atoms.", "Electrons between the atoms, as in an electride, count as an atom's unless the density has a maximum there.", "The remaining notes are on the crystal's structure and ground state.", "Pr is calculated as trivalent, with its 4f electrons held in the core, so their moment and levels are left out. Its PAW file is pslibrary's, regenerated with an added f projector that was set by agreement with VASP.", "r²SCAN+U can choose the wrong magnetic order, or give one to a crystal that really has none."], "caution": "The crystal's structure or ground state is in some doubt; see the notes after the results.", "values": {"mean_charges_e": {"Ba": 1.57, "Pr": 2.25, "Mn": 1.9, "O": -1.27}, "mean_basin_volumes_Å3": {"Ba": 20.2, "Pr": 16.1, "Mn": 7.0, "O": 11.4}}, "structure": {"cell": {"a": 3.903, "c": 7.797}, "sites": [["Ba", "1a", 0, 0, 0], ["Pr", "1b", 0, 0, 0.5], ["Mn", "2h", 0.5, 0.5, 0.2528], ["O", "1c", 0.5, 0.5, 0], ["O", "1d", 0.5, 0.5, 0.5], ["O", "4i", 0, 0.5, 0.2712]], "relaxed_in": "r²SCAN+U (U = 1.7 eV on Mn)", "starting_structure": "a calculated one from the Materials Project"}, "ground_state": {"method": "r²SCAN+U", "program": "our DFT code", "energy_above_hull_meV_per_atom": 1, "magnetic_order_without_4f_moments": "ferromagnetic"}, "notes_on_the_results": {"notes": ["The remaining notes are on the crystal's structure and ground state.", "The Mn ions lie on a symmetry axis and, by a rough count from the net moment, may have their d level partly filled, and no run started from a Jahn–Teller distortion that alternates from ion to ion. So r²SCAN+U could have missed a gap that needs such a distortion, or an order of the orbitals or charges.", "The crystal comes out as a metal with its U, which suits insulators: a U favours moments, and an order of charges or orbitals that would open a gap can be missed."]}, "run_times": {"this_property": ["Our DFT code, r²SCAN+U single point with Bader charges (10 atoms, 810 k-points, spin-polarised): 23 s on 16 vCPUs (AMD EPYC)."]}}